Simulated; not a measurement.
{"what": "Modifying a surface, as before an etch: added HBr, on bare amorphous HfO₂", "coverage": "3 HBr molecules in the cell, which is 2.5 per nm²", "series": "The coverage changes, through 1, 3, 6, 9 and 12 in the cell.", "method": "Plane-wave PAW DFT in our DFT code, with a smooth cutoff centred on 570 eV, a Γ-centred 2×2 mesh, a dipole correction, and Gaussian smearing of 0.02 eV, extrapolated to zero. Slabs and gases were relaxed in r²SCAN+rVV10. RPBE, rev-vdW-DF2 and HSE06 are single points on the r²SCAN+rVV10 structures and lattice, and of those only rev-vdW-DF2 has dispersion. The cell keeps the untreated lattice, so a modified layer can be strained. Energies have no zero-point, thermal or spin–orbit terms, and none is a barrier. Each slab's energy had a search for lower electronic states, spin-polarised ones included (a lighter one in HSE06). Each gas is the lowest of a few shapes, in each functional's own lowest spin, which needn't be the measured ground state.", "starting_surface": "Hf₂₈H₆O₅₉, over 119.5 Å². The slab was cut from a glass that the learned potential PET-MAD-S 1.6 quenched from the melt, and that r²SCAN+rVV10 relaxed to zero stress. Its lower part is held, and carries three split water molecules. That potential placed the water, and annealed the slab, and r²SCAN+rVV10 then chose among several forms. This is one patch of 1.2 nm² of one glass, whose sites differ from each other and from other patches'.", "search": "Basin hopping with short anneals, on the learned potentials PET-MAD-XS and PET-MAD-S (1.6), which have no spin, tried 5,432 structures, with the added atoms on the surface, in its bonds and beneath it. The lowest structures at a neighbouring coverage (after a further search) and with other added elements were also tried here, first on a learned potential. The surface's own atoms could move, but none was added or lost. A structure didn't count if a molecule had come off (but for a hydride that hydrogen bonds hold), if two like added atoms had bonded, if one lay among the held atoms, or if it stood over 6 Å above the starting top. DFT calculated 16 of them and relaxed 11, with PET-MAD-S choosing the optimiser's steps. The lowest in this cell needn't be the real surface's form, nor one that it can reach.", "known_errors": "This surface's values haven't been checked against measurements. On elemental metals, r²SCAN+rVV10 overbound 14 measured adatoms by a mean 12% of their bonds (0.41 eV), and RPBE erred by 5%. Against nine measured enthalpies of reactions among main-group gases, the bare electronic energies were off by a mean 2% (0.16 eV) in r²SCAN+rVV10, 8% in RPBE, 5% in rev-vdW-DF2 and 2% in HSE06. Against four of tungsten's fluorides, which also lack spin–orbit coupling, r²SCAN+rVV10 overbound by a mean 7% (0.9 eV). Removal energies haven't been checked against measurements, and aren't etch rates. They can jump by several eV between coverages, with how well the hole heals. Of about 1,600 whose remaining atoms another calculation also reached, a fifth were over 10% lower with the rest in its lowest known form. RPBE's removal energies can be far below the others'. In one test each on Si, TiN and HfO₂, relaxing the slabs in RPBE at its own volume raised them by 1, 5 and 19% (up to 0.65 eV), which closed under a fifth of that difference. A second search, twice as hard and from another seed, ended over 0.05 eV a cell above or below the first in 3 of 78 plain overlayers, and in 33 of 76 rebuilt layers. Those 33 differed by a median 3% of the mean reaction energy (0.04 eV), and four by over 10%. On the same structures and one k-point, VASP differed from our DFT code by a mean 0.7% in both 173 reaction energies (0.01 eV) and 100 removal energies (0.03 eV). Lower structures can still have been missed. A rebuilt layer's shift of levels depends on the structure that its search ended in, which all the methods share. In 76 such layers a second search moved it by a mean 22% (0.24 eV) in r²SCAN+rVV10, and by up to 2 eV, with a change of sign. It moved 78 plain overlayers' shifts by a mean 4%, and seven of those by 0.05 to 0.5 eV.", "lowest_structure_in_r²SCAN+rVV10": "Back bonds broken in the cell: 1. Added atoms that lie beneath a neighbour, other than H on N, O or a halogen: 0. Still whole: 0 of the 3 HBr. New bonds among the surface's own atoms: 3 Hf–O. A structure with no broken back bond, and no added atom beneath a neighbour, is within 0.01 eV for each added atom, which is too near to rank.", "reaction_energies_eV (negative is downhill)": [{"reaction": "HBr(g) → HBr(surface, split or whole)", "mean_from_the_starting_surface": {"r²SCAN+rVV10": -2.17, "RPBE": -1.17, "rev-vdW-DF2": -1.85, "HSE06": -1.81}, "methods_on_its_sign": "they agree", "mean_from_1_to_3_in_the_cell": {"r²SCAN+rVV10": -1.86, "RPBE": -0.85, "rev-vdW-DF2": -1.56, "HSE06": -1.47}}], "taking_off_an_atom": {"about": "The energy to take one atom of the surface into the gas, alone or with ligands from within 5 Å. PET-MAD-S ranked up to 12 unlike atoms that have enough within that reach, mostly with only their own and the nearest others, and DFT relaxed what the easiest of those left behind. That had no further search, so each value is an upper bound on its reaction's energy in this cell. A lone atom was taken from a modified site. Bonds and moves are net changes, since a like atom can drop into the hole. Only these products were tried.", "from_this_surface": [{"leaves_as": "H₂O(g)", "its_unpaired_electrons_in_r²SCAN+rVV10": 0, "energy_eV": {"r²SCAN+rVV10": 1.59, "RPBE": 0.73, "rev-vdW-DF2": 1.37, "HSE06": 1.25}, "methods_on_the_sign": "they agree", "bonds_cut": {"Hf–O": 2, "O–H": 1}, "net_bonds_gained_by_the_rest": {"Hf–Br": 1}, "its_ligands": "It had 1 of its 2 ligands, and took 1 from other atoms.", "atoms_tried": 9, "largest_move_of_the_rest_Å": 2.91}]}, "the_modified_layer": {"about": "All in r²SCAN+rVV10, as means over each group. For the surface's own atoms, two numbers are the values before and after the modification. Bonds are judged by distance. A back bond joins two of the starting surface's atoms, other than H and terminal groups, and counts as broken once it's 25% longer or another atom has gone into it. ICOHP (more negative for a stronger covalent bond, and not a bond energy) and the bond order ICOBI come from our DFT code's own, still provisional projection, and compare only between bonds of the same elements. Bader's charges are left out where their basins are in doubt. Löwdin's depend on the projection, and show only trends.", "added_atoms": [{"atoms": "2 Br, bonded to 2 Hf", "height_over_those_Å": 2.03, "Bader_charge_e": -0.66, "Löwdin_charge_e": -0.29, "Br–Hf": {"length_Å": 2.832, "range_Å": [2.68, 3.01], "ICOHP_eV": -2.7, "ICOBI": 0.46}}, {"atoms": "1 Br, bonded to 1 Hf", "height_over_those_Å": 2.06, "Bader_charge_e": -0.72, "Löwdin_charge_e": -0.47, "Br–Hf": {"length_Å": 2.739, "ICOHP_eV": -3.28, "ICOBI": 0.56}}, {"atoms": "3 H, bonded to 1 O", "height_over_those_Å": 0.42, "Bader_charge_e": 0.61, "Löwdin_charge_e": 0.41, "H–O": {"length_Å": 0.969, "ICOHP_eV": -9.11, "ICOBI": 0.76}}], "lowest_and_highest_added_atom_over_the_starting_top_Å": [-0.18, 0.51], "mean_distance_to_the_nearest_like_added_atom_Å": {"H": 3.51, "Br": 4.25}, "the_surface's_atoms": [{"atoms": "5 Hf, bonded to 1 Br of the added atoms", "rise_Å": 0.01, "Bader_charge_e": [2.66, 2.67], "change_of_Löwdin_charge_e": -0.06, "back_bonds_an_atom": {"before": 5.4, "kept": 5.2, "broken": 0.2, "new": {"O": 0.4}}, "kept_back_bonds": {"to": "O", "length_Å": [2.084, 2.129], "ICOHP_eV": [-5.28, -4.69], "ICOBI": [0.674, 0.579]}}, {"atoms": "3 O, bonded to 1 H of the added atoms", "rise_Å": -0.06, "Bader_charge_e": [-1.28, -1.31], "change_of_Löwdin_charge_e": -0.02, "back_bonds_an_atom": {"before": 2.0, "kept": 2.0}, "kept_back_bonds": {"to": "Hf", "length_Å": [1.979, 2.153], "ICOHP_eV": [-6.85, -4.37], "ICOBI": [0.923, 0.521]}}], "broken_back_bonds_in_the_cell": 1}, "levels_eV": {"about": "The edges are the highest filled and lowest empty levels on the mesh, from the vacuum over the top face. The whole slab's are often states of its untreated back, so the upper half's take only levels with a third or more of their weight above about the starting slab's middle, and can jump by 1 eV or more as a level crosses that share. They are a thin slab's, which may be surface states, and aren't the bulk's ionisation energy or electron affinity.", "edges": {"r²SCAN+rVV10": {"before": {"whole_slab": [-7.07, -2.8], "upper_half": [-7.07, -2.8]}, "after": {"whole_slab": [-6.82, -2.8], "upper_half": [-6.82, -2.8]}}, "HSE06": {"before": {"whole_slab": [-7.76, -2.43], "upper_half": [-7.76, -2.43]}, "after": {"whole_slab": [-7.32, -2.41], "upper_half": [-7.32, -2.41]}}}, "rise_of_the_vacuum_level_over_the_held_atoms'_potential": {"r²SCAN+rVV10": 0.07, "RPBE": 0.11, "rev-vdW-DF2": 0.03, "HSE06": 0.06}}, "other_structures": {"others_that_r²SCAN+rVV10_relaxed_to_within_0.01_to_0.2_eV_a_cell": 1, "some_with_other_sites_or_bonds (which needn't be the next lowest)": [{"r²SCAN+rVV10_energy_above_this_one_eV_a_cell": 0.05, "added_atoms": "3 H bonded to 1 O; 2 Br bonded to 1 Hf; 1 Br bonded to 2 Hf. Broken bonds of the surface's own: 0. New ones: 1."}]}, "structure": {"about": "Relaxed in r²SCAN+rVV10, in Cartesian Å, and without its 59 deepest atoms.", "cell": [[11.045, 0.0, 0.0], [-0.301, 10.819, 0.0], [0.0, 0.0, 31.0]], "added": ["Br 2.69 2.85 13.65", "Br 3.38 6.57 13.65", "H 2.50 10.63 13.40", "Br 8.66 1.89 13.37", "H 6.56 3.02 13.22", "H 5.63 9.87 12.96"], "others": ["O 5.60 3.12 13.05", "O 3.09 10.59 12.65", "O 5.94 10.71 12.62", "O 6.20 6.02 12.35", "Hf 4.77 1.36 12.06", "Hf 4.85 4.70 11.92", "O 0.99 8.59 11.84", "O 0.93 4.96 11.80", "O 9.59 6.77 11.65", "Hf 1.96 6.81 11.38", "Hf 7.90 0.25 11.31", "O 9.59 10.48 11.31", "Hf 7.60 6.58 11.17", "Hf 1.87 3.21 11.11", "O 1.56 1.18 11.02", "O 7.91 8.65 10.96", "O 6.44 1.80 10.93", "O 3.90 2.86 10.88", "O 3.31 5.31 10.84", "Hf 10.18 8.58 10.79", "O 8.37 4.69 10.72", "Hf 2.24 10.05 10.71", "Hf 10.35 5.10 10.60", "O 4.37 0.18 10.49", "O 3.04 8.10 10.25", "O -0.04 3.12 10.20", "O 8.83 1.73 10.17", "Hf 10.75 1.03 9.96", "O 5.75 4.36 9.96", "O 0.47 6.82 9.92", "O 0.43 9.87 9.71", "Hf 7.44 3.10 9.64", "O 6.72 10.43 9.58", "O 6.76 6.87 9.40"]}, "run_times": ["r²SCAN+rVV10 relaxation of the starting surface in our DFT code, with other functionals' single points (93 atoms): 1,091 s on 16 vCPUs (AMD EPYC).", "r²SCAN+rVV10 relaxations of a gas in our DFT code, with other functionals' single points, 2 runs (2 to 3 atoms): 320 to 800 s each on 8 vCPUs (AMD EPYC).", "relaxations with the treatment undone, on the learned potential PET-MAD-S (1.6): 48 s on 16 vCPUs (AMD EPYC 9755).", "HSE06 single points in our DFT code, from r²SCAN+rVV10's states (93 atoms): 49 s on one H200.", "basin hopping on the learned potentials PET-MAD-XS and PET-MAD-S (1.6), 3 runs (99 atoms): 898 to 1,436 s each on 16 vCPUs (AMD EPYC).", "r²SCAN+rVV10 relaxations of a coverage's candidates in our DFT code, with other functionals' single points (99 atoms): 5,847 s on 16 vCPUs (AMD EPYC).", "relaxations with a learned potential, and not DFT, 2 runs (99 atoms): 1 to 2 s each on one shared H100.", "r²SCAN+rVV10 relaxations of the surfaces that products leave behind, in our DFT code, with other functionals' single points (96 atoms): 1,114 s on 16 vCPUs (Intel Xeon).", "HSE06 single points in our DFT code, from r²SCAN+rVV10's states (99 atoms): 3,160 s on 32 vCPUs (Intel Xeon)."]}